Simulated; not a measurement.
{"formula": "Y2Pd4Ga3", "space_group": "Cmce", "property": "optical response and colour of a metal", "method": {"name": "r²SCAN", "program": "dft", "known_error": "In our tests on 21 metals, its reflectance near 633 nm missed the measured one by 4 percentage points in the median, but by 19 to 28 in copper, TiN and AuAl₂, and in an earlier test by 38 in VN."}, "notes": ["The spectrum is that of independent particles, without local fields or spin–orbit coupling. The free electrons' damping isn't calculated, but taken as 0.1 eV. The transitions between bands are smeared by 0.1 eV, and their lifetimes, which would smooth peaks and dips, are left out.", "A reflectance is a flat surface's at normal incidence, and the colour is that of its mirror reflection in daylight. They and ε are means over polarisations. The film is free-standing and has that mean ε, and the sunlight is AM1.5G. The sphere is far smaller than the wavelength, and a value for a range is a mean over photon energy.", "The lowest plasmon is taken as the first energy at which ε₁ rises through zero with an ε₂ under 2, or under 5 if that zero is sharp. The strongest peak of energy loss can lie far higher. Over 8 eV ε₁ often grazes zero, so the plasmon can be many eV wide, and another zero could have counted. Its energy hasn't been tested against measurement."], "structure": {"cell": {"a": 5.547, "b": 15.17, "c": 7.618}, "sites": [["Y", "8f", 0, 0.1095, 0.4162], ["Pd", "8e", 0.25, 0.4386, 0.25], ["Pd", "8f", 0, 0.1823, 0.0183], ["Ga", "4a", 0, 0, 0], ["Ga", "8e", 0.25, 0.2687, 0.25]], "relaxed_in": "r²SCAN", "starting_structure": "a calculated one from the Alexandria database"}, "values": {"unscreened_plasma_energy_of_free_electrons_eV": 3.55, "polarisation_of_plasmon_and_onset": "none, as they are those of the mean ε", "lowest_plasmon_eV": 13.16, "interband_onset_eV": null, "reflectance_percent": {"450 nm": 45, "550 nm": 53, "633 nm": 58, "650 nm": 59}, "permittivity_at_633_nm": {"ε1": -5.6, "ε2": 16}, "interband_ε2": {"0.5 eV": 79, "0.75 eV": 52, "1 eV": 36, "1.25 eV": 26, "1.5 eV": 23, "2 eV": 15, "3 eV": 11, "5 eV": 7.1}, "plasmonic_quality_−ε1/ε2_at_633_nm": 0.35, "colour_CIELAB": {"L*": 78, "a*": 2, "b*": 8, "C*": 8}, "sunlight_absorbed_by_an_opaque_piece_percent": 40, "daylight_through_a_10_nm_film_percent": 32, "width_of_hyperbolic_range_eV": 0.0, "absorption_of_a_small_sphere_in_water_um2_per_um3": {"400 to 700 nm": 21, "700 to 1350 nm": 5.5}, "mean_interband_ε2_from_800_to_2500_nm": 40}, "ground_state": {"method": "r²SCAN", "program": "dft", "energy_above_hull_meV_per_atom": 0, "magnetic_order": "none"}, "notes_on_the_results": {"notes": ["The free electrons' plasma energy is 3.55 eV (3.6 along a, 3.5 along b and 3.5 along c). With the transitions between bands, the lowest plasmon lies at 13.16 eV, where the mean ε₁ rises through zero and ε₂, with the free electrons' part, is 1.2.", "The mean ε₂ of the transitions between bands is already over 1 at 0.3 eV, the lowest energy that is looked at, so no onset is given. A clear window, in which it stays under 1 just above the plasmon, is looked for only where the plasmon lies under 5 eV.", "At 633 nm, depending on the polarisation, it reflects 54% along a, 60% along b and 61% along c, a contrast of 7 points.", "The absorption of a small sphere of it in water has no strong, clear peak between 0.5 and 5 eV, but rises to 65 μm² per μm³ by 5 eV. The sphere's plasmon needs ε₁ near −3.5 and a small ε₂.", "From 2.69 eV to 4.11 eV, ε₁ is negative for one polarisation and positive for another. But to count as hyperbolic it has to be larger in size than ε₂ in both, and no such range is 0.05 eV wide. Within that stretch it comes nearest at 3.84 eV, where ε is −2.3 + 8.4i along a, 1.7 + 8.9i along b and −0.23 + 10i along c."]}, "run_times": {"this_property": ["r²SCAN single point with independent-particle optics (18 atoms, 192 k-points, 96-point k-mesh for the optics, 289 bands, k·p interpolation between the k-points): 71 s on 16 vCPUs (AMD EPYC)."]}}